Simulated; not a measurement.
{"formula": "CsCrP2Se3S4", "space_group": "C2", "property": "magnetic ordering temperature, exchange couplings and magnons", "method": {"name": "r²SCAN+rVV10 fit to collinear orders' energies, with a classical Monte Carlo", "program": "The DFT code and UppASD 6.0.2", "known_error": "On insulators in our tests, it came within a quarter of the measured ordering temperature for 8 of 17, and was mostly too high."}, "notes": ["The couplings are from the energies of collinear orders, with the relaxed crystal held. 10 runs were made, in cells of up to 22 atoms. The k-meshes have 18 to 24 points.", "The Curie–Weiss temperature is much rougher than an ordering temperature, and can have the wrong sign where couplings compete.", "A coupling's neighbours are the number of such pairs that an atom of its first site has, on average.", "With the same couplings, quantum spins S would have mean-field and Curie–Weiss temperatures (S + 1)/S times as large as these classical ones.", "For Cr, Mn, Fe and Ni, r²SCAN's couplings are about 1.2 to 2.2 times too strong (judging by Alaei et al., arXiv:2504.15764). Classical spins order too low, which partly hides that in the temperature.", "The remaining notes are on the crystal's structure and ground state.", "Without a U, the gap in r²SCAN+rVV10 of a compound with moments on an open d shell can be several times too narrow.", "r²SCAN+rVV10 can choose the wrong magnetic order, or give one to a crystal that really has none."], "caution": "Some of these results are doubtful; see the notes after them.", "structure": {"cell": {"a": 8.902, "b": 9.66, "c": 6.872, "beta": 96.84}, "sites": [["Cs", "2a", 0, 0, 0], ["Cr", "2b", 0, 0.6115, 0.5], ["P", "4c", 0.2038, 0.2668, 0.5774], ["Se", "2b", 0, 0.1231, 0.5], ["Se", "4c", 0.1535, 0.6381, 0.2134], ["S", "4c", 0.1432, 0.4418, 0.7074], ["S", "4c", 0.1764, 0.783, 0.6541]], "relaxed_in": "r²SCAN+rVV10", "starting_structure": "a calculated one from the Open Quantum Materials Database"}, "values": {"neel_temperature_K": 5.5, "mean_field_temperature_K": 18, "curie_weiss_temperature_K": -26, "model_keeps_the_order": true, "magnon_bandwidth_meV": 3.7, "fastest_magnon_speed_km_per_s": 2.7, "mean_spins_with_what_they_induce_μB": {"Cr": 3.0}, "chief_couplings": [{"pair": "Cr–Cr", "distance_Å": 6.57, "neighbours": 4, "spins": "opposed", "J_meV": -1.4}, {"pair": "Cr–Cr", "distance_Å": 8.9, "neighbours": 2, "spins": "parallel", "J_meV": -0.53}]}, "ground_state": {"method": "r²SCAN+rVV10", "program": "dft", "energy_above_hull_meV_per_atom": 1, "magnetic_order": "antiferromagnetic"}, "notes_on_the_results": {"notes": ["They are fitted to E = −Σ J e·e over pairs of unit vectors, so a positive J favours parallel spins. There are 4 couplings, out to 9.1 Å, which take in those of longer bonds. Of the couplings, 2 are too small to tell from none, and taken as none. The fit misses the energies by 0.07 meV per spin, where those energies span 5.7 meV per spin. So large a misfit could hide weak couplings that matter, so the results are rough.", "All of one atom's couplings add up to: Cr +4.55 meV. In such a sum each counts as positive where it favours this order. In the model, parallel spins lie 5.6 meV per spin above this order, with the structure held.", "In the model this order is stable against every small turn, so no spiral, canting or other order lies lower.", "In one direction its order has next to no stiffness, since its layers or chains are hardly coupled or since couplings cancel, and a lone layer or chain of such spins never quite orders. So the Monte Carlo's figure is only an estimate: the temperature at which the order spreads across the finite sample that was simulated, or across one of its layers. Whether and where the real crystal orders would depend on its anisotropy and on quantum fluctuations, which are left out.", "The magnons are from linear spin-wave theory without anisotropy. The long waves' speed in the slowest direction couldn't be settled."]}, "run_times": {"this_property": ["r²SCAN+rVV10 single point, 10 runs (22 atoms, spin-polarised): from 13 s (20 k-points) to 38 s (24 k-points) on 16 vCPUs (Intel Xeon), summing to 3.2 min.", "UppASD, classical Heisenberg Monte Carlo temperature scan with the model's ground state and spin waves (2 spins and 6 couplings per cell, supercells of some thousands of spins): 17 s on 16 vCPUs (Intel Xeon).", "Together these used 56 vCPU-minutes."]}}